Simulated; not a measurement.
{"formula": "Ag2CuGaSe4", "space_group": "I-4", "property": "electric field gradients and quadrupole couplings", "method": {"name": "r²SCAN", "program": "dft", "known_error": "In our tests on 74 crystals, 83 quadrupole couplings of various elements lay typically 10% from the measured ones, and within 25% four times in five, though small ones can be far off."}, "notes": ["The gradients are for atoms at rest. Vzz is the tensor's principal value of largest size. A coupling is the size of eQVzz/h, for the isotope's tabulated quadrupole moment Q (Stone, IAEA, INDC(NDS)-0833, 2021). A site's number counts its element's sites in the structure's order."], "caution": "Some of these results are doubtful; see the notes after them.", "structure": {"cell": {"a": 5.852, "c": 11.119}, "sites": [["Ag", "2a", 0, 0, 0], ["Ag", "2c", 0, 0.5, 0.25], ["Cu", "2b", 0, 0, 0.5], ["Ga", "2d", 0, 0.5, 0.75], ["Se", "8g", 0.22, 0.2468, 0.6234]], "relaxed_in": "r²SCAN", "starting_structure": "a calculated one from the Alexandria database"}, "values": {"sites": {"Ag1": {"Vzz_1e21_V_per_m2": 1.66, "asymmetry": 0.0}, "Ag2": {"Vzz_1e21_V_per_m2": 2.66, "asymmetry": 0.0}, "Cu": {"Vzz_1e21_V_per_m2": -0.05, "asymmetry": 0.0, "Vzz_axis": "along c", "isotope": "63Cu", "quadrupole_coupling_size_MHz": 0.261, "highest_NQR_line_MHz": 0.13}, "Ga": {"Vzz_1e21_V_per_m2": -0.28, "asymmetry": 0.0, "isotope": "69Ga", "quadrupole_coupling_size_MHz": 1.15, "highest_NQR_line_MHz": 0.576}, "Se": {"Vzz_1e21_V_per_m2": 10.1, "asymmetry": 0.14}}}, "ground_state": {"method": "r²SCAN", "program": "dft", "energy_above_hull_meV_per_atom": 57, "magnetic_order": "none"}, "notes_on_the_results": {"notes": ["At Cu, a coarser mesh of k-points changes the gradient by 62%.", "By Löwdin's projections, Cu's d orbitals hold 9.64 electrons, and dxy + dx²−y² − (dxz + dyz)/2 − dz² is +0.01, with z along the axis of Vzz. These counts move charge from anions to cations, so they compare only between sites with like neighbours, and to about 0.03 electron. A positive imbalance makes Vzz more positive, but uneven p orbitals, which aren't counted, often outweigh it.", "At Ag1, Ag2, Ga and Se, a coarser mesh of k-points may change the gradient by up to a quarter, or by 0.04 × 10²¹ V/m² where it is small."]}, "run_times": {"this_property": ["r²SCAN single point with electric field gradients, 2 runs (8 atoms): 22 s (972 k-points) and 33 s (2,000 k-points) on 16 vCPUs (AMD EPYC).", "r²SCAN single point (8 atoms, 432 k-points): 52 s on 4 vCPUs (AMD EPYC).", "Together these used 18 vCPU-minutes."]}}